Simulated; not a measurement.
{"fragment": "CHCN", "formula": "C2HN", "face": "Mo(110)", "about": "Part of a network of reactions for the thermal atomic layer deposition of Mo on itself. The slab was cut from the crystal at rev-vdW-DF2's lattice (a = 3.149 Å), and is 6.7 Å thick, with its lowest 50% of atoms held. In rev-vdW-DF2's tests of this slab with Cl, CO and an adatom, a finer k-mesh than the energies' moved an energy of adsorption by up to 0.03 eV (1.5%), a wider cell (where the site was the same) by 0.02 eV (0.8%), and more held layers by 0.02 eV (0.9%), where the percentages are of those energies' mean size. ", "method": "Plane-wave PAW DFT. rev-vdW-DF2 made the structures and vibrations, from starts that learned potentials proposed, and r²SCAN+rVV10, optB88-vdW and RPBE are single points on those structures. optB88-vdW is close kin to rev-vdW-DF2, so their agreement shows little, and RPBE has no dispersion, so it binds large fragments too weakly. A star marks what is adsorbed. Each fragment is alone in its cell on a clean face, where a film that grows is crowded and rough. Energies are electronic, with no zero-point energy unless they say so. The slab is Mo64, with its lowest 32 atoms held, in a cell of 1.12 nm² by 22.5 Å, with a dipole correction. Its k-mesh is 2×2 shifted for structures and 3×3 for energies, which are extrapolated from a Gaussian smearing of 0.2 eV. Each energy had a search for lower electronic states. rev-vdW-DF2's also tested for a magnet, and the other methods have spin only where it found one. Free molecules and solids were relaxed in rev-vdW-DF2 too, in cells and meshes of their own, and each method has one cutoff for them and the slab. Atoms count as bonded within 1.22 times the sum of their covalent radii plus 0.1 Å, and hollows of different stacking aren't told apart. Wavenumbers are with the slab held still, so by the reduced mass the stretch of a bond to one of its atoms is too low, by up to about half where that atom is much the lighter.", "search": "The learned potential PET-MAD relaxed 48 starts, which were made by docking it at random sites. It then tried 32 changes to the lowest. Another learned potential relaxed 96 more starts. DFT relaxed 3 of the proposed structures.", "known_errors": ["Against 9 binding energies of H, O and small molecules on Ru, Rh and Ir, derived from measurements, the mean absolute error was 0.33 eV (29% of the mean size) in rev-vdW-DF2, 0.49 (43%) in r²SCAN+rVV10, 0.33 (29%) in optB88-vdW and 0.29 (25%) in RPBE. In rev-vdW-DF2, all of them were too strong. RPBE's error is mostly that of NH₃ and two alkanes, which it binds too weakly or not at all. In rev-vdW-DF2, 7 differences between them of over 0.2 eV (0.61 on average) were 25% off, and 100% had the right sign. So rev-vdW-DF2 missed our pass mark (0.2 eV and 25%, with differences under 50% off and 85% right in sign). Trends between faces are barely tested. No measured case had a halogen, a precursor or a large ligand, or was on Mo or a compound.", "A random 75 early fragments were searched again, about three times as hard and from another seed. In rev-vdW-DF2 that found a state over 0.1 eV lower (3% of a mean formation energy) in 6 of them, by at most 0.8 eV. The larger ones among them had had about 50 to 65 starts on PET-MAD, where later ones have 112."], "formation_energy_eV": {"reaction": "2 CH4(g) + NH3(g) → CHCN* + 5 H2(g)", "rev-vdW-DF2": 1.55, "r²SCAN+rVV10": 1.79, "optB88-vdW": 1.62, "RPBE": 2.64, "range": "1.09 eV, 57% of their mean size (0.24 eV without RPBE)", "signs": "agree"}, "in_rev-vdW-DF2": {"bonded": "C to 3 Mo (×2); N to 3 Mo", "bonds_to_the_slab_Å": {"C1–Mo(s)": [2.21, 2.26, 2.33], "C3–Mo(s)": [2.16, 2.17, 2.33], "N4–Mo(s)": [2.1, 2.14, 2.23]}, "own_bonds_Å": {"C1–H2": 1.1, "C1–C3": 1.45, "C3–N4": 1.36}, "bader_charge_e": -1.75, "bader_charges_e": {"C1": -0.61, "H2": 0.08, "C3": -0.04, "N4": -1.19}, "work_function_eV": {"clean": 4.84, "with_it": 4.71}, "d_band_centre_of_the_bonded_atoms_when_clean_eV": -0.21, "largest_move_of_a_slab_atom_Å": 0.18, "wavenumbers_cm-1": "241 310 342 383 411 484 514 648 847 911 1228 2987", "poses_and_their_eV_above_it_on_the_structures_mesh": [["C to 3 Mo (×2); N to 3 Mo", 0.0], ["C to 3 Mo (×2); N to 3 Mo", 0.04], ["C to 2 Mo; C to 3 Mo; N to 3 Mo", 0.38]], "structure_Å": "C1 0.00 0.00 1.56; H2 -0.07 -0.47 2.55; C3 0.05 1.44 1.41; N4 -0.90 2.41 1.37; Mo(s) -1.45 0.70 0.04; Mo(s) -0.29 -1.78 0.08; Mo(s) 1.57 0.66 0.08; Mo(s) 0.56 3.28 0.07; Mo(s) -2.25 3.36 0.08"}, "run_times": ["a search for a fragment's poses with the learned potential PET-MAD (68 atoms): 110 s on 16 vCPUs (AMD EPYC).", "relaxations with a learned potential, and not DFT (68 atoms): 15 s on one shared H100.", "rev-vdW-DF2 relaxation of a slab, 4 runs (64 to 68 atoms): 29 to 95 s each on 16 vCPUs (AMD EPYC).", "rev-vdW-DF2 single point on a slab, with a search for lower electronic states, 3 runs (64 to 68 atoms): 19 to 242 s each on 16 vCPUs (AMD EPYC).", "r²SCAN+rVV10 single point on a slab, with a search for lower electronic states, 2 runs (64 to 68 atoms): 108 to 123 s each on 16 vCPUs (AMD EPYC).", "optB88-vdW single point on a slab, with a search for lower electronic states, 2 runs (64 to 68 atoms): 37 to 54 s each on 16 vCPUs (AMD EPYC).", "RPBE single point on a slab, with a search for lower electronic states, 2 runs (64 to 68 atoms): 32 to 34 s each on 16 vCPUs (AMD EPYC).", "rev-vdW-DF2 force constants of an adsorbate by finite differences in the DFT code (68 atoms): 411 s on 16 vCPUs (AMD EPYC)."]}